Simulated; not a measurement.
{"formula": "C24H30Dy2O18P6", "space_group": "P-1", "property": "refractive index and optical absorption", "method": {"name": "r²SCAN+rVV10 by independent particles, moved to HSE06's gap, without excitons, local fields, phonons or spin–orbit coupling", "program": "our DFT code", "known_error": "We have no test with 4f electrons held in the core, and in our tests on 54 other crystals with direct gaps over 1.2 eV, it missed the refractive index measured below the gap by 3% on average."}, "notes": ["Local fields, which are strong in a molecule or a molecular ion, would lower the index most along its bonds, and can halve the birefringence, though they hardly changed a carbonate's. The 4f electrons of Dy are held in the core, so every transition from or to them is missing, and the real crystal can absorb light below these onsets.", "The remaining notes are on the crystal's structure and ground state.", "Dy is calculated as trivalent, with its 4f electrons held in the core, so their moment and levels are left out. Its PAW file is pslibrary's, regenerated with an added f projector that was set by agreement with VASP.", "The gap in r²SCAN+rVV10 is usually too narrow, but the 4f levels that are left out, above all Pr's and Tb's, can really lie inside a wide gap, and make the real one narrower still."], "values": {"refractive_index_at_long_wavelengths": 1.7, "electronic_permittivity": 2.88, "refractive_index_at_589_nm": 1.73, "refractive_index_at_589_nm_by_polarisation": {"at 28° from c": 1.62, "at 54° from b": 1.72, "another way at 54° from b": 1.83}, "birefringence_at_long_wavelengths": 0.18, "birefringence_at_589_nm": 0.203, "abbe_number": 32, "onset_of_direct_absorption_at_1_per_μm_eV": 5.03, "onset_above_band_gap_eV": 0.11, "onset_of_direct_absorption_at_10_per_μm_eV": 5.12, "direct_absorption_at_589_nm_per_μm": 0, "efficiency_of_an_ideal_solar_cell_0.5_μm_thick_by_direct_absorption_percent": 0.0}, "structure": {"cell": {"a": 8.9, "b": 9.294, "c": 12.024, "alpha": 67.93, "beta": 70.09, "gamma": 64.89}, "sites": [["Dy", "2i", 0.1592, 0.2007, 0.0062], ["H", "2i", 0.0378, 0.7486, 0.497], ["H", "2i", 0.102, 0.9365, 0.7804], ["H", "2i", 0.0897, 0.8651, 0.6076], ["H", "2i", 0.1259, 0.3953, 0.3154], ["H", "2i", 0.1711, 0.5396, 0.6961], ["H", "2i", 0.1829, 0.0802, 0.4356], ["H", "2i", 0.2461, 0.7401, 0.3064], ["H", "2i", 0.2934, 0.5915, 0.2297], ["H", "2i", 0.3038, 0.2514, 0.6019], ["H", "2i", 0.3304, 0.8381, 0.9968], ["H", "2i", 0.3846, 0.428, 0.7056], ["H", "2i", 0.3691, 0.9558, 0.703], ["H", "2i", 0.4161, 0.6582, 0.8947], ["H", "2i", 0.3975, 0.4695, 0.4346], ["H", "2i", 0.4202, 0.1844, 0.3163], ["C", "2i", 0.0202, 0.6394, 0.4987], ["C", "2i", 0.0713, 0.4416, 0.3962], ["C", "2i", 0.0931, 0.5829, 0.3936], ["C", "2i", 0.1902, 0.6749, 0.2813], ["C", "2i", 0.2224, 0.8375, 0.5603], ["C", "2i", 0.2858, 0.5494, 0.7029], ["C", "2i", 0.2744, 0.9591, 0.4643], ["C", "2i", 0.3397, 0.6812, 0.598], ["C", "2i", 0.4448, 0.9294, 0.405], ["C", "2i", 0.4373, 0.2263, 0.5572], ["C", "2i", 0.51, 0.6514, 0.5378], ["C", "2i", 0.5004, 0.9377, 0.6977], ["P", "2i", 0.057, 0.8285, 0.1772], ["P", "2i", 0.2411, 0.5821, 0.8505], ["P", "2i", 0.4876, 0.0654, 0.1552], ["O", "2i", 0.0149, 0.2565, 0.8662], ["O", "2i", 0.0888, 0.0557, 0.744], ["O", "2i", 0.1012, 0.7488, 0.8579], ["O", "2i", 0.1578, 0.9318, 0.0739], ["O", "2i", 0.1912, 0.4409, 0.9481], ["O", "2i", 0.3036, 0.1156, 0.1525], ["O", "2i", 0.3956, 0.0945, 0.8776], ["O", "2i", 0.4149, 0.5795, 0.8578], ["O", "2i", 0.4399, 0.7915, 0.9399]], "relaxed_in": "r²SCAN+rVV10", "starting_structure": "a measured one from the Crystallography Open Database"}, "ground_state": {"method": "r²SCAN+rVV10", "program": "our DFT code", "energy_above_hull_meV_per_atom": 86, "magnetic_order_without_4f_moments": "none"}, "notes_on_the_results": {"notes": ["Every transition is moved up by 0.78 eV, which makes the least direct gap 5.01 eV, as in HSE06. The band gap in HSE06 is 4.92 eV, and without phonons nothing is absorbed between the two.", "The transition across r²SCAN+rVV10's least direct gap, at Γ, is forbidden or nearly so: its Kane energy 2|p|²/m is under 0.01 eV. The first transition at that point whose mean Kane energy is 1 eV or more lies 0.38 eV higher.", "Some polarisation reaches 1 per μm at 5.01 eV, and at 5.28 eV all of them do, a spread of 0.27 eV. The first polarisation lies at 24° from b and the last at 14° from c, 88° apart.", "Up to 12 eV, the mean ε₂, smoothed by 0.1 eV, has peaks of 3.4 at 5.5 eV and 3.8 at 5.9 eV.", "The onsets share the error of HSE06's gap. In our tests on crystals other than halides to which it gave 4 to 6 eV, HSE06 missed 14 measured band gaps by 0.4 eV on average, nearly always too narrow, and 28 edges of absorption by as much, either way."]}, "run_times": {"this_property": ["Our DFT code, HSE06 single point with band energies (80 atoms, 8 k-points, bands at 5 k-points): 6.3 min on 32 vCPUs (AMD EPYC).", "Our DFT code, r²SCAN+rVV10 single point with independent-particle optics (80 atoms, 36 k-points, 348 bands, k·p interpolation between the k-points): 88 s on 16 vCPUs (AMD EPYC).", "Our DFT code, r²SCAN+rVV10 single point with independent-particle optics (80 atoms, 36 k-points, 1 k-point for the optics, 131 empty bands): 83 s on 16 vCPUs (AMD EPYC).", "Together these used 4.1 vCPU-hours."]}}